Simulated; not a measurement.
{"formula": "Zr5Co3", "space_group": "P6_3/mcm", "property": "orbital make-up of the electronic states", "method": {"name": "r²SCAN, with Löwdin's projections of the states", "program": "our DFT code", "known_error": "In our tests on 61 crystals, our DFT code and VASP agreed within 0.05 eV on a centre and 1 point on a share nine times in ten, but another choice of orbitals often changes a share by 10 to 60% of itself, and typically moves a centre by 0.1 eV, or by 0.3 for an early metal's d and 0.7 for a metal's p."}, "notes": ["Our DFT code projects the states on free atoms' orbitals, made orthogonal by Löwdin's method, and our own script averages over energy, so counts and shares are approximate.", "A shell's centre is the mean energy of the middle 80% of its filled states, over all its element's atoms, and its marks are the means around their 10% and 90% points. Its count includes its share of the bonds, so a formally empty shell has one too.", "Energies are from the Fermi level, and states are counted down to −12 eV, or −17 for Zr 4d. A shell may have gaps between its marks, so its centre is a mean and needn't be a level. Weight in a distant band can pull a mark far out, and the centre too.", "Densities of states are of both spins, and are converged to about 5%, except beside narrow peaks and in dips. Those at the Fermi level are averaged over about 0.1 eV, so beside a steep edge they take in its tail.", "The rest of the states lies in shells that aren't named, such as most elements' outer s, or in no orbital, as between the atoms. Most metals' empty p shells aren't projected on, so their neighbours' counts and shares take in part of that weight.", "The remaining notes are on the crystal's structure and ground state.", "r²SCAN puts the magnetic metals Cr, Fe and Co too low in energy beside many of their compounds, so one that has been made can seem unstable, most of all where that element is among its competing phases.", "r²SCAN can give a metal moments that are too large, or that the real one lacks, and can choose the wrong order."], "caution": "The crystal's structure or ground state is in some doubt; see the notes after the results.", "structure": {"cell": {"a": 7.649, "c": 5.66}, "sites": [["Zr", "4d", "1/3", "2/3", 0], ["Zr", "6g", 0.2427, 0, 0.25], ["Co", "6g", 0.6001, 0, 0.25]], "relaxed_in": "r²SCAN", "starting_structure": "a calculated one from the Alexandria database"}, "values": {"filled_shells": {"Zr 4d": {"electrons_per_atom": 3.1, "centre_eV": -2.02, "lower_mark_eV": -3.8, "upper_mark_eV": -0.4}, "Co 3d": {"electrons_per_atom": 7.9, "centre_eV": -2.08, "lower_mark_eV": -3.2, "upper_mark_eV": -1.0}}, "states_at_the_fermi_level_per_eV_per_atom": 0.79, "mean_states_per_eV_per_atom_in_ranges_from_the_fermi_level": {"−1.5 to 0 eV": 1.04, "−0.3 to 0 eV": 0.79, "0 to 0.3 eV": 1.08, "0 to 1.5 eV": 1.2}, "shares_at_the_fermi_level_percent": {"Zr 4d": 62, "Co 3d": 21, "the rest": 17}, "states_at_the_fermi_level_per_eV_per_atom_of_its_element": {"Zr 4d": 0.78, "Co 3d": 0.43}}, "ground_state": {"method": "r²SCAN", "program": "our DFT code", "energy_above_hull_meV_per_atom": 116, "magnetic_order": "antiferromagnetic"}, "notes_on_the_results": {"notes": ["Within 1.5 eV of the Fermi level the density of states, per eV and atom and averaged over about 0.1 eV, is highest (2.09) at the lower end of that range. Within 1.5 eV of the Fermi level it is lowest (0.67) at the upper end of that range.", "The remaining notes are on the crystal's structure and ground state.", "In its magnetic order, a distortion strains the crystal by up to 2.0% and shifts atoms by up to 0.05 Å, which is averaged out in the structure that is given."]}, "run_times": {"this_property": ["Our DFT code, r²SCAN single point with density of states (32 atoms, 105 k-points, 540-point k-mesh for the density of states, spin-polarised): 8.0 min on 16 vCPUs (Intel Xeon)."]}}